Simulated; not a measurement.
{"material": "amorphous SiO₂/largely crystalline HfO₂ with an oxide layer of 75% Zr and 25% Pb", "family": "dipole layers between amorphous silica and largely crystalline hafnia", "design": {"dopant": "Zr", "codopant": "Pb", "share": 25}, "added_cations_1e14_per_cm2": {"Pb": 1.81, "Zr": 5.44}, "method": "Learned potentials made this structure. NEP89 quenched the two films, and PET-MAD relaxed them, and then, with every mass set to 25 u, melted the middle of the stack at 5000 K, held it at 3200 K for 4.5 ps, cooled it to 1400 K in 9 ps and then to 100 K, and relaxed it. r²SCAN at 500 eV (PAW, Γ point, dipole correction) then relaxed it for up to 12 steps, towards 0.12 eV/Å. Atoms tagged 0 stayed where the potentials put them, and those tagged 2 moved as one body. The undoped stacks' and crystalline oxides' values were calculated beforehand in the DFT code, with the same PAW files. A threshold shift is the vacuum step of a blank, which is the same stack with a layer of HfO₂, less this stack's.", "check_against_measurements": "This method missed its check: for six elements, differences between mean shifts were 0.32 V off, where 0.25 was allowed and predicting no change gives 0.44. That supports a large change's direction, and not its size. The other quantities are unchecked. No measured shift was compared for Pb. No measured shift was compared for Zr.", "limits": "There is no silicon channel, gate metal or fixed charge, and the layer was put at the interface by hand. The potentials have no explicit long-range electrostatics. PET-MAD's energies favour large dipoles more than r²SCAN's do, so it probably exaggerates differences between layers. The slab's free faces can set its gap. The melt's height is fixed by an assumed volume for each oxide, which the added thickness mostly repeats.", "note": "This is one small glass. Its step scatters from glass to glass by 0.6 to 1.2 V, depending on the layer, so only the mean of many is a prediction. A state's shares are as the DFT code divides it among the atoms, and another division would give other shares.", "zero_of_the_shifts": "The blank only adds HfO₂ to HfO₂, which should shift nothing, yet its vacuum step lies 0.26 ± 0.05 V from that of the stack with no layer, for an unknown cause. So the zero of these shifts is unsure by about that much, and those from the blank were mostly more negative than the measured ones. This layer's mean shift is negative from the blank and positive from the stack with no layer, so the calculation doesn't show which way it moves a threshold.", "threshold_shift_of_all_cells_V": {"mean": -0.246, "standard_error": 0.059, "cells": 128, "mean_from_the_stack_with_no_layer": 0.019}, "r2SCAN": {"vacuum_step_hafnia_less_silica_eV": -0.78, "slab_gap_eV": 4.075, "highest_filled_state_shares": {"Si": 0.0, "O": 0.96, "Hf": 0.04, "Zr": 0.0, "Pb": 0.0}, "lowest_empty_state_shares": {"Si": 0.01, "O": 0.41, "Hf": 0.05, "Zr": 0.16, "Pb": 0.37}, "threshold_shift_V": -0.487, "largest_force_left_eV_per_angstrom": 0.111, "dopants": {"Pb": {"effective_coordination_number": 2.89, "oxygen_bond_angstrom": 2.329, "share_of_its_oxygens_on_Si": 0.43, "share_of_its_oxygens_on_Hf": 0.14}, "Zr": {"effective_coordination_number": 5.28, "oxygen_bond_angstrom": 2.09, "share_of_its_oxygens_on_Si": 0.2, "share_of_its_oxygens_on_Hf": 0.6}}, "Si_O_Si_bridges": 45, "oxygens_on_one_Si": 6, "O_O_bonds": 0}, "structure_from_the_learned_potentials": {"cell_angstrom": [10.5, 10.5, 29.0], "elements": "Si O Si O O O O O O Si O O Si O O O Si O O O Si O O O Si O O O O O Si O Si Si Si Si Si Si O O O O O Si Si O O O Si O O Si O Si Si O O Si O Si O O O O Si O O O O O Si O O O O Hf O O O O Hf O O Hf O Hf Hf O O O O O Hf O Hf O Hf O Hf Hf Hf O Hf O Hf O Hf O Hf O O Hf O O Hf O Hf O O O O O O Hf Hf Hf Hf O O O O Hf O O O O O O O O O Hf O O O O Zr Zr O Pb O O Zr O O O Zr Zr O Pb O O O Zr O O", "tags": "1101011001111011100000001111101011110001110010010010100110011011100100011222211212221212111121121112121222112221121122111211122112222222111122121111111111111111111111", "positions_angstrom": [[10.222, 5.632, 13.515], [8.686, 1.621, 13.188], [9.562, 9.841, 6.318], [10.312, 8.991, 11.987], [8.583, 8.67, 5.71], [0.274, 4.094, 13.407], [1.609, 1.994, 11.958], [3.155, 3.699, 7.874], [9.185, 4.072, 5.614], [3.422, 5.343, 11.313], [2.574, 0.534, 9.795], [0.034, 0.572, 10.395], [7.794, 8.119, 9.457], [2.905, 9.26, 7.606], [3.714, 8.688, 10.088], [6.017, 3.47, 9.847], [2.6, 9.473, 9.212], [1.441, 1.63, 7.309], [7.373, 2.01, 5.793], [2.531, 6.176, 7.324], [7.741, 3.559, 6.245], [5.068, 5.57, 7.603], [2.299, 7.861, 5.383], [6.284, 1.317, 8.065], [1.37, 1.464, 10.419], [1.264, 2.838, 9.584], [9.087, 9.032, 9.653], [4.594, 4.363, 11.836], [7.166, 10.418, 12.1], [8.574, 0.166, 7.335], [6.554, 8.979, 11.787], [7.752, 3.458, 7.9], [3.654, 8.381, 11.688], [7.026, 2.479, 9.032], [6.051, 3.847, 11.437], [7.634, 1.469, 11.952], [7.122, 0.737, 6.808], [2.515, 6.272, 5.706], [0.587, 4.054, 7.329], [6.204, 9.552, 17.922], [6.38, 2.492, 12.278], [3.472, 5.555, 9.722], [2.121, 0.061, 5.405], [1.067, 1.28, 5.74], [8.018, 6.315, 11.636], [4.037, 5.784, 5.229], [10.129, 0.573, 5.406], [1.165, 8.834, 9.624], [3.575, 5.255, 8.158], [0.416, 9.106, 6.83], [7.094, 5.012, 11.855], [7.108, 8.424, 6.409], [9.515, 6.032, 12.106], [5.492, 5.781, 6.043], [1.964, 9.177, 6.28], [6.526, 8.785, 10.201], [5.056, 8.902, 12.376], [1.657, 3.068, 8.046], [7.347, 8.009, 7.969], [1.657, 3.455, 12.849], [8.041, 6.642, 10.059], [6.373, 9.893, 6.25], [3.585, 6.794, 11.982], [2.081, 4.611, 11.778], [10.41, 9.445, 10.454], [0.985, 2.749, 5.031], [1.237, 5.369, 5.158], [7.887, 1.808, 10.312], [6.233, 7.219, 5.777], [6.572, 4.59, 5.717], [0.334, 4.105, 5.728], [7.392, 7.674, 12.399], [2.411, 7.074, 18.405], [2.354, 8.178, 22.148], [0.591, 3.245, 23.963], [4.103, 7.064, 22.435], [5.849, 5.658, 21.949], [4.071, 4.232, 20.099], [4.017, 1.579, 20.225], [7.607, 0.438, 23.9], [5.833, 0.122, 19.872], [4.099, 3.249, 23.962], [0.598, 0.436, 23.906], [4.097, 1.813, 22.437], [5.793, 7.056, 18.39], [0.603, 7.062, 22.442], [9.385, 5.314, 19.897], [7.595, 3.247, 23.959], [9.402, 1.868, 18.506], [9.841, 9.696, 14.735], [7.586, 1.853, 16.493], [0.317, 1.599, 16.2], [9.346, 4.397, 23.536], [7.65, 4.27, 20.011], [5.804, 5.52, 19.799], [2.342, 0.401, 21.952], [9.388, 0.303, 19.84], [5.828, 4.094, 18.224], [7.549, 2.842, 18.504], [2.345, 4.396, 23.537], [2.235, 0.369, 19.816], [5.847, 2.929, 22.142], [0.542, 8.184, 18.666], [4.096, 5.688, 23.903], [0.593, 1.811, 22.434], [4.11, 8.496, 23.963], [7.654, 8.1, 18.625], [9.394, 6.814, 18.56], [5.848, 4.398, 23.531], [7.603, 8.497, 23.961], [5.854, 8.181, 22.14], [2.464, 5.532, 19.855], [2.861, 4.557, 17.896], [9.346, 5.657, 21.956], [4.115, 2.948, 18.522], [1.918, 9.744, 17.915], [9.356, 9.649, 23.532], [9.357, 8.179, 22.148], [0.647, 4.606, 16.394], [9.365, 9.372, 18.313], [7.552, 9.546, 20.103], [0.608, 8.494, 23.969], [4.104, 6.729, 20.347], [2.218, 6.006, 16.627], [0.393, 3.056, 17.736], [7.598, 1.813, 22.43], [5.856, 9.646, 23.532], [7.555, 6.798, 20.276], [4.059, 9.598, 19.547], [5.851, 0.404, 21.949], [7.594, 5.69, 23.909], [7.603, 7.064, 22.436], [4.1, 0.438, 23.905], [2.344, 2.925, 22.151], [9.352, 0.404, 21.945], [2.34, 5.653, 21.953], [0.626, 4.323, 19.471], [3.81, 7.051, 16.197], [8.99, 4.308, 17.791], [2.002, 10.39, 14.626], [0.597, 5.686, 23.914], [2.355, 9.647, 23.537], [7.562, 1.569, 20.236], [9.345, 2.931, 22.143], [0.67, 6.793, 20.31], [0.656, 9.54, 20.144], [4.217, 8.308, 17.853], [8.92, 0.883, 15.098], [2.486, 9.179, 12.416], [3.525, 1.038, 13.33], [2.669, 3.015, 13.993], [7.918, 7.378, 16.616], [0.818, 8.853, 13.686], [0.609, 1.51, 20.373], [4.082, 1.807, 16.455], [5.801, 1.567, 18.41], [9.44, 5.954, 16.55], [5.831, 0.591, 16.536], [2.162, 1.91, 18.26], [6.536, 7.943, 15.028], [4.165, 9.77, 16.406], [0.575, 7.241, 16.67], [0.83, 6.787, 13.89], [2.33, 0.611, 16.454], [9.035, 5.67, 14.621], [7.063, 10.222, 15.14]]}, "structure_after_r2SCAN": {"cell_angstrom": [10.5, 10.5, 29.0], "elements": "Si O Si O O O O O O Si O O Si O O O Si O O O Si O O O Si O O O O O Si O Si Si Si Si Si Si O O O O O Si Si O O O Si O O Si O Si Si O O Si O Si O O O O Si O O O O O Si O O O O Hf O O O O Hf O O Hf O Hf Hf O O O O O Hf O Hf O Hf O Hf Hf Hf O Hf O Hf O Hf O Hf O O Hf O O Hf O Hf O O O O O O Hf Hf Hf Hf O O O O Hf O O O O O O O O O Hf O O O O Zr Zr O Pb O O Zr O O O Zr Zr O Pb O O O Zr O O", "tags": "1101011001111011100000001111101011110001110010010010100110011011100100011222211212221212111121121112121222112221121122111211122112222222111122121111111111111111111111", "positions_angstrom": [[10.025, 5.517, 13.466], [8.65, 1.506, 13.2], [9.562, 9.841, 6.318], [10.171, 8.931, 11.917], [8.583, 8.67, 5.71], [0.091, 4.01, 13.236], [1.654, 2.079, 11.957], [3.155, 3.699, 7.874], [9.185, 4.072, 5.614], [3.429, 5.298, 11.305], [2.576, 0.514, 9.822], [0.05, 0.607, 10.477], [7.747, 8.199, 9.46], [2.905, 9.26, 7.606], [3.633, 8.612, 10.086], [5.992, 3.44, 9.818], [2.566, 9.462, 9.217], [1.441, 1.63, 7.309], [7.373, 2.01, 5.793], [2.531, 6.176, 7.324], [7.741, 3.559, 6.245], [5.068, 5.57, 7.603], [2.299, 7.861, 5.383], [6.284, 1.317, 8.065], [1.403, 1.478, 10.456], [1.284, 2.831, 9.582], [9.012, 9.158, 9.61], [4.479, 4.167, 11.787], [7.08, 10.445, 12.071], [8.574, 0.166, 7.335], [6.445, 9.022, 11.782], [7.752, 3.458, 7.9], [3.621, 8.286, 11.687], [7.031, 2.471, 9.026], [5.991, 3.815, 11.404], [7.625, 1.46, 11.939], [7.122, 0.737, 6.808], [2.515, 6.272, 5.706], [0.587, 4.054, 7.329], [5.853, 9.151, 17.844], [6.414, 2.521, 12.28], [3.456, 5.538, 9.718], [2.121, 0.061, 5.405], [1.067, 1.28, 5.74], [7.888, 6.358, 11.609], [4.037, 5.784, 5.229], [10.129, 0.573, 5.406], [1.093, 8.881, 9.575], [3.575, 5.255, 8.158], [0.416, 9.106, 6.83], [6.918, 5.082, 11.78], [7.108, 8.424, 6.409], [9.373, 6.035, 12.079], [5.492, 5.781, 6.043], [1.964, 9.177, 6.28], [6.453, 8.823, 10.193], [4.941, 8.998, 12.356], [1.657, 3.068, 8.046], [7.347, 8.009, 7.969], [1.566, 3.532, 12.796], [8.006, 6.726, 10.052], [6.373, 9.893, 6.25], [3.847, 6.702, 11.961], [2.013, 4.74, 11.791], [10.353, 9.488, 10.427], [0.985, 2.749, 5.031], [1.237, 5.369, 5.158], [7.895, 1.813, 10.305], [6.233, 7.219, 5.777], [6.572, 4.59, 5.717], [0.334, 4.105, 5.728], [7.249, 7.692, 12.396], [2.034, 6.686, 18.304], [1.981, 7.775, 22.047], [0.218, 2.842, 23.862], [3.73, 6.662, 22.334], [5.475, 5.255, 21.848], [3.692, 3.849, 20.054], [3.642, 1.195, 20.148], [7.234, 0.035, 23.799], [5.464, -0.258, 19.762], [3.726, 2.846, 23.86], [0.224, 0.033, 23.805], [3.723, 1.411, 22.335], [5.453, 6.643, 18.304], [0.23, 6.659, 22.34], [8.998, 4.92, 19.802], [7.222, 2.845, 23.858], [9.034, 1.49, 18.437], [9.614, 9.421, 14.671], [7.227, 1.455, 16.429], [-0.086, 1.276, 16.122], [8.972, 3.994, 23.435], [7.28, 3.871, 19.918], [5.456, 5.132, 19.718], [1.968, -0.002, 21.85], [9.017, -0.096, 19.741], [5.45, 3.713, 18.159], [7.171, 2.438, 18.395], [1.972, 3.994, 23.435], [1.864, -0.032, 19.721], [5.474, 2.526, 22.04], [0.176, 7.803, 18.578], [3.722, 5.286, 23.801], [0.22, 1.408, 22.333], [3.736, 8.094, 23.862], [7.294, 7.714, 18.53], [9.025, 6.427, 18.47], [5.475, 3.996, 23.429], [7.229, 8.094, 23.86], [5.48, 7.778, 22.038], [2.073, 5.167, 19.755], [2.51, 4.191, 17.815], [8.973, 5.254, 21.854], [3.744, 2.613, 18.516], [1.506, 9.352, 17.845], [8.983, 9.247, 23.431], [8.983, 7.776, 22.047], [0.28, 4.237, 16.34], [8.994, 8.99, 18.221], [7.183, 9.152, 20.015], [0.234, 8.091, 23.867], [3.735, 6.356, 20.218], [1.864, 5.63, 16.491], [0.03, 2.679, 17.664], [7.225, 1.41, 22.329], [5.482, 9.244, 23.43], [7.197, 6.396, 20.181], [3.683, 9.214, 19.476], [5.477, 0.002, 21.848], [7.221, 5.287, 23.807], [7.23, 6.662, 22.334], [3.726, 0.035, 23.804], [1.971, 2.522, 22.05], [8.978, 0.001, 21.844], [1.966, 5.25, 21.852], [0.26, 3.942, 19.383], [3.469, 6.691, 16.147], [8.619, 3.911, 17.697], [1.754, 10.272, 14.488], [0.224, 5.283, 23.812], [1.981, 9.244, 23.436], [7.155, 1.173, 20.11], [8.972, 2.529, 22.042], [0.306, 6.402, 20.211], [0.274, 9.153, 20.066], [3.856, 7.859, 17.837], [8.711, 0.594, 15.054], [2.325, 8.812, 12.407], [3.526, 1.323, 13.655], [2.517, 3.254, 14.048], [7.548, 6.998, 16.526], [0.658, 8.674, 13.6], [0.265, 1.138, 20.243], [3.793, 1.378, 16.031], [5.36, 1.183, 18.269], [9.084, 5.594, 16.477], [5.525, 0.157, 16.414], [1.887, 1.517, 18.095], [6.212, 7.543, 14.875], [3.775, 9.387, 16.44], [0.212, 6.858, 16.597], [0.666, 6.599, 13.918], [2.067, 0.17, 16.372], [8.791, 5.459, 14.514], [6.736, 9.81, 15.051]]}, "run_times": ["melt and quench of 2 cells with the learned potential PET-MAD, 64 runs (166 atoms): 2,293 to 5,320 s each on 4 vCPUs (AMD EPYC, Intel Xeon).", "r²SCAN relaxation, 128 runs (166 atoms): 128 to 1,080 s each on 16 vCPUs (AMD EPYC, Intel Xeon).", "HSE06 single point, 4 runs (166 atoms): 468 to 737 s each on 16 vCPUs (AMD EPYC, Intel Xeon)."]}